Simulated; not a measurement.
{"formula": "Ag2MoI4O14", "space_group": "C2/c", "property": "relaxed structure and ground state", "method": {"name": "BEEF-vdW", "program": "VASP 6.6.1", "in_general": "The crystal is relaxed with density functional theory in VASP, a plane-wave PAW code, using BEEF-vdW, a nonlocal van der Waals functional that was trained on molecules, solids and surfaces, with spin. DFT starts from a learned potential's guess (PET-MAD or PET-OMat) where that lies near the starting structure, and from the starting structure too where the guess goes far. A few collinear magnetic orders are tried wherever a moment survives, and the relaxation keeps the starting symmetry unless such an order lowers it. All this is at 0 K, for perfectly ordered crystals, without zero-point energy, spin–orbit coupling or a Hubbard U. VASP gives the energies, forces and stresses, and our own optimiser moves the atoms and the cell, with the stress corrected for the finite cutoff."}, "values": {"volume_Å3_per_atom": 16.62, "density_g_per_cm3": 4.96, "formation_energy_eV_per_atom": -0.59, "band_gap_eV": 2.06, "least_direct_gap_eV": 2.11, "magnetic_order": "none"}, "structure": {"cell": {"a": 13.075, "b": 6, "c": 17.982, "beta": 98.2}, "sites": [["Ag", "8f", 0.1648, 0.0199, 0.4552], ["Mo", "4e", 0, 0.9343, 0.25], ["I", "8f", 0.044, 0.38, 0.587], ["I", "8f", 0.2054, 0.4786, 0.8256], ["O", "8f", 0.0107, 0.1379, 0.8585], ["O", "8f", 0.0401, 0.2886, 0.9978], ["O", "8f", 0.1049, 0.1098, 0.2563], ["O", "8f", 0.112, 0.3577, 0.7483], ["O", "8f", 0.118, 0.4144, 0.3882], ["O", "8f", 0.1628, 0.2391, 0.5696], ["O", "8f", 0.2443, 0.2699, 0.1246]], "relaxed_in": "BEEF-vdW", "starting_structure": "a measured one from the Crystallography Open Database", "before_relaxation": {"space_group": "C2/c", "cell": {"a": 12.629, "b": 5.703, "c": 17.521, "beta": 99.78}, "sites": [["Ag", "8f", 0.1768, 0.0036, 0.461], ["Mo", "4e", 0, 0.9341, 0.25], ["I", "8f", 0.0413, 0.3962, 0.5886], ["I", "8f", 0.213, 0.4908, 0.8254], ["O", "8f", 0.0134, 0.1367, 0.8604], ["O", "8f", 0.0485, 0.3008, 0.9992], ["O", "8f", 0.1087, 0.1181, 0.2569], ["O", "8f", 0.1119, 0.3606, 0.7482], ["O", "8f", 0.127, 0.4086, 0.3911], ["O", "8f", 0.1612, 0.2468, 0.571], ["O", "8f", 0.2321, 0.2707, 0.1258]]}}, "measured": ["Measured at an unlisted temperature: a = 12.629 Å, b = 5.703 Å, c = 17.521 Å and β = 99.78° (Sun et al., Dalton Transactions, 2009; COD 7024506). The relaxed volume is 12.3% larger. In the measured cell, the relaxed fractional coordinates put every atom within 0.20 Å of its measured place."], "notes_on_the_results": {"notes": ["Relaxed Ag₂MoO₂(IO₃)₄: space group C2/c, 42 atoms in the primitive cell, 16.62 Å³ per atom, 4.96 g/cm³", "Neighbours: Ag has 6 O at 2.45 to 2.77 Å [distorted AgO₆ trigonal prism]. Mo has 6 O (2 at 1.72, 2 at 1.98 and 2 at 2.29 Å, the nearest two 105° apart) [MoO₆ octahedron, uneven bonds, angles 77 to 105°]. I1 has 3 O (2 at 1.83 and 1 at 1.94 Å) [IO₃ trigonal pyramid]. I2 has 3 O (1 at 1.81, 1 at 1.83 and 1 at 1.86 Å) [IO₃ trigonal pyramid]. O1 has 1 I at 1.94 Å, 1 Mo at 1.98 Å (I–O–Mo 133°) and 1 Ag at 2.64 Å. O2, O5 and O7 have 1 I at 1.81 to 1.83 Å and 1 Ag at 2.49 to 2.69 Å (I–O–Ag 107 to 128°). O3 has 1 Mo at 1.72 Å. O4 has 1 I at 1.86 Å and 1 Mo at 2.29 Å (I–O–Mo 130°). O6 has 1 I at 1.83 Å and 2 Ag at 2.45 and 2.77 Å. The shortest Ag–Ag distance is 3.76 Å.", "Formation energy: −0.590 eV per atom, from fcc Ag (space group Fm-3m), bcc Mo (space group Im-3m), solid I₂ (space group Cmce) and O₂ molecules.", "Magnetism: no moments survive from a start with parallel spins.", "Band gap (BEEF-vdW): 2.06 eV, indirect, from the zone-boundary point k = (1, 0, 0) to the zone-boundary point k = (0.5, 0.5, 0). The least direct gap is 2.11 eV, at the zone-boundary point k = (1, 0, 0). Here k is in the reciprocal axes of the conventional cell."]}, "run_times": {"this_calculation": ["The learned potential PET-MAD, first guess at the structure, which DFT may not use (42 atoms): 20 s on 4 vCPUs (AMD EPYC).", "VASP, BEEF-vdW single point (42 atoms, 12 k-points, spin-polarised, light settings): 17 min on 32 vCPUs (AMD EPYC).", "The learned potential PET-OMat, finite-difference Hessian to precondition DFT's relaxation, 2 runs (42 atoms): 18 to 20 s each on 4 vCPUs.", "VASP, BEEF-vdW relaxation, 2 runs (42 atoms): 17 min (30 k-points, 3 steps) and 49 min (12 k-points, 10 steps) on 32 vCPUs.", "VASP, BEEF-vdW single point with band energies (42 atoms, 15 k-points, bands at 75 k-points): 43 min on 32 vCPUs (AMD EPYC).", "Together these used 67 vCPU-hours."]}}